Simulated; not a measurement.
{"step": "HfNF2* → HfNF* + F*", "face": "HfN(100)", "about": "Part of a network of reactions for the thermal atomic layer deposition of HfN on itself. The slab was cut from the crystal at rev-vdW-DF2's lattice (a = 4.529 Å), and is 6.9 Å thick, with its lowest 50% of atoms held and Hf and N outermost. In rev-vdW-DF2 it had the lowest surface energy of 6 endings with the film's own formula, of 6 low-index faces that aren't polar, each in its smallest cell. In rev-vdW-DF2's tests of this slab with Cl, CO and an adatom, a finer k-mesh than the energies' moved an energy of adsorption by up to 0.02 eV (1.1%), a wider cell (where the site was the same) by 0.01 eV (0.6%), and more held layers by 0.07 eV (3.0%), where the percentages are of those energies' mean size. Its low work function can bring the program's warning of density in the vacuum, but 7.5 Å more vacuum moved the energies of NH₃, NH₂ and Br by at most 0.001 eV (0.1% of their binding). Vibrations are taken on a rigid slab, so by the reduced mass the stretch of a bond to one of its N, other than H's, can be a quarter or more too low.", "method": "Plane-wave PAW DFT in our DFT code. rev-vdW-DF2 made the structures and vibrations, from starts that learned potentials proposed, and r²SCAN+rVV10, optB88-vdW and RPBE are single points on those structures. optB88-vdW is close kin to rev-vdW-DF2, so their agreement shows little, and RPBE has no dispersion, so it binds large fragments too weakly. A star marks what is adsorbed. Each fragment is alone in its cell on a clean face, where a film that grows is crowded and rough. Energies are electronic, with no zero-point energy unless they say so. The slab is Hf40N40, with its lowest 40 atoms held, in a cell of 1.03 nm² by 22.5 Å, with a dipole correction. Its k-mesh is 2×2 shifted for structures and 3×3 for energies, which are extrapolated from a Gaussian smearing of 0.2 eV. Each energy had a search for lower electronic states. rev-vdW-DF2's also tested for a magnet, and the other methods have spin only where it found one. Wavenumbers are with the slab held still, so by the reduced mass the stretch of a bond to one of its atoms is too low, by up to about half where that atom is much the lighter. Reactants and products are each at their lowest found, and apart, from runs that aren't among those timed here. Atoms count as bonded within 1.22 times the sum of their covalent radii plus 0.1 Å, and hollows of different stacking aren't told apart.", "search": "The learned potential PET-MAD began 18 scans and 40 guesses with the bonds half made, and refined the lowest, which it also tried at 24 other places. Another learned potential climbed from 32 copies of the lowest tops. DFT tried 1 of the lowest paths, and a lower one may exist. Moves between sites and conformers are taken to be faster than the step. One calculator jumped between all these structures, which is the likely cause of any warning on its trajectory's energy.", "known_errors": ["Against 15 barriers of small molecules on Ru, Rh, Ir and NiAl, derived from measurements (three are those of functionals that match molecular beams, one of them RPBE), the mean absolute error was 0.41 eV (46% of the mean size) in rev-vdW-DF2, 0.50 (55%) in r²SCAN+rVV10, 0.35 (39%) in optB88-vdW and 0.16 (18%) in RPBE. On average rev-vdW-DF2 put the 7 from the gas 0.56 eV (77%) too low, the 5 splittings on the surface 0.29 eV (31%) too low and the 3 recombinations 0.28 eV (22%) too high. In rev-vdW-DF2, 29 differences between them of over 0.2 eV (0.87 on average) were 58% off, and 86% had the right sign. So rev-vdW-DF2 missed our pass mark (0.2 eV and 25%, with differences under 50% off and 85% right in sign). RPBE met it. Trends between faces are barely tested. No measured case had a halogen, a precursor or a large ligand, or was on Mo or a silicide.", "In all 26 whole reactions that were checked against tabulated enthalpies (of metal halides, carbonyls and RuO₄), all four methods put the way from the gaseous precursor to the film too far uphill, by a mean 1.6 to 1.9 eV a molecule (47% to 57% of the mean size). Their spread doesn't show this error, and how it's shared among the steps is unknown.", "A random 162 steps were searched again on PET-MAD alone, about three times as hard and from another seed. In rev-vdW-DF2 its top was over 0.1 eV lower (about 14% of a typical barrier) in 24, and that much higher in 11. Only 10 of the lower ones were converged saddles that lead to the products, and those were at most 0.5 eV lower.", "As a test of the program alone, VASP made r²SCAN+rVV10 single points on the same structures for 1099 steps of smaller fragments without spin. Its barriers differed from our DFT code's by a mean 0.004 eV (0.6% of their mean size), and by at most 0.03."], "outcome": "The top is a saddle that was converged on DFT's forces, with a negative curvature along its mode. DFT relaxations from its two sides gave the structures before and after it. Those could stop at 0.05 eV/Å, so either may be a shelf and no true minimum.", "top_above_the_reactants_eV": {"rev-vdW-DF2": 1.21, "r²SCAN+rVV10": 1.15, "optB88-vdW": 1.12, "RPBE": 1.12, "range": "0.09 eV, 8% of their mean size (0.09 eV without RPBE)"}, "reaction_energy_eV": {"rev-vdW-DF2": 0.38, "r²SCAN+rVV10": 0.27, "optB88-vdW": 0.29, "RPBE": 0.17, "range": "0.21 eV, 76% of their mean size (0.11 eV without RPBE)", "signs": "agree"}, "rates": {"about": "By transition-state theory, at kT/h over the highest in free energy of the top and the two sides, with no tunnelling, diffusion or count of equivalent paths. Where two fragments meet, a constant is per site, and is to be multiplied by both coverages. The adsorbate's atoms vibrate harmonically on a rigid slab, with imaginary modes and those under 50 cm⁻¹ raised to that, which understates the entropy of what is loosely bound.", "°C": [200, 300, 400], "forward": {"rev-vdW-DF2_zero_point_change_to_the_top_eV": -0.02, "rev-vdW-DF2_prefactor_over_the_top_at_300_°C_per_s": "1.0e+13", "log10_rate_constant_per_s": {"rev-vdW-DF2": [0.3, 2.6, 4.1], "r²SCAN+rVV10": [1.0, 3.1, 4.6], "optB88-vdW": [1.3, 3.4, 4.8], "RPBE": [1.2, 3.3, 4.8], "range": [1.0, 0.8, 0.7], "range_without_RPBE": [1.0, 0.8, 0.7]}}, "backward": {"rev-vdW-DF2_zero_point_change_to_the_top_eV": -0.01, "rev-vdW-DF2_prefactor_over_the_top_at_300_°C_per_s": "2.0e+12", "log10_rate_constant_per_s": {"rev-vdW-DF2": [3.6, 5.1, 6.2], "r²SCAN+rVV10": [3.0, 4.6, 5.8], "optB88-vdW": [3.6, 5.1, 6.2], "RPBE": [2.2, 4.0, 5.2], "range": [1.4, 1.1, 1.0], "range_without_RPBE": [0.6, 0.5, 0.4]}}}, "in_rev-vdW-DF2": {"apart": {"HfNF2*": "Hf to 4 Hf and 1 N; F to 1 Hf (×2); N to 1 Hf", "HfNF*": "Hf to 4 Hf and 1 N; F to 1 Hf; N to 1 Hf", "F*": "F to 1 Hf"}, "along_the_path": {"before": {"eV_against_the_top_on_the_structures_mesh": -0.91, "parting_Hf1–F3_Å": 2.15, "bonded": "Hf to 4 Hf and 1 N; F to 1 Hf (×2); N to 1 Hf"}, "top": {"eV_against_the_top_on_the_structures_mesh": 0.0, "parting_Hf1–F3_Å": 3.66, "bonded": "Hf to 4 Hf and 1 N; F to 1 Hf; F to 2 Hf; N to 1 Hf"}, "after": {"eV_against_the_top_on_the_structures_mesh": -0.7, "parting_Hf1–F3_Å": 5.12, "bonded": "Hf to 4 Hf and 1 N; F to 1 Hf (×2); N to 1 Hf"}}, "at_the_top": {"bonds_to_the_slab_Å": {"Hf1–N(s)": [2.13], "Hf1–Hf(s)": [3.0, 3.03, 3.23, 3.37], "F2–Hf(s)": [2.13], "F3–Hf(s)": [2.11, 2.56], "N4–Hf(s)": [1.95]}, "own_bonds_Å": {"Hf1–F2": 2.2, "Hf1–N4": 1.92}, "bader_charge_e": -1.65, "bader_charges_e": {"Hf1": 1.4, "F2": -0.8, "F3": -0.78, "N4": -1.47}, "work_function_eV": {"clean": 2.87, "with_it": 3.78}, "d_band_centre_of_the_bonded_atoms_when_clean_eV": 1.44, "largest_move_of_a_slab_atom_Å": 0.4, "wavenumbers_cm-1": "98i 70 105 128 145 165 221 305 364 386 642 737", "structure_Å": "Hf1 0.00 0.00 2.15; F2 -0.70 -2.09 2.08; F3 2.71 -2.43 1.76; N4 1.08 1.58 2.16; Hf(s) 1.29 1.94 0.26; Hf(s) 2.35 -1.23 0.07; Hf(s) -1.88 0.94 -0.04; Hf(s) -0.83 -2.24 -0.03; N(s) 0.24 -0.18 0.04; Hf(s) 3.26 -4.15 -0.06"}}, "run_times": ["a search for a fragment's poses with the learned potential PET-MAD (84 atoms): 269 s on 16 vCPUs (AMD EPYC).", "a search for a step's saddles with the learned potential PET-MAD (84 atoms): 755 s on 16 vCPUs (AMD EPYC).", "rev-vdW-DF2 search for a saddle and its ends in our DFT code, with the learned potential PET-MAD choosing the steps (84 atoms): 645 s on 16 vCPUs (Intel Xeon).", "rev-vdW-DF2 relaxation of a slab in our DFT code (80 atoms): 41 s on 16 vCPUs (AMD EPYC).", "rev-vdW-DF2 single point on a slab in our DFT code, with a search for lower electronic states, 3 runs (80 to 84 atoms): 29 to 457 s each on 16 vCPUs (AMD EPYC).", "r²SCAN+rVV10 single point on a slab in our DFT code, with a search for lower electronic states, 2 runs (80 to 84 atoms): 232 to 399 s each on 16 vCPUs (Intel Xeon).", "optB88-vdW single point on a slab in our DFT code, with a search for lower electronic states, 2 runs (80 to 84 atoms): 122 to 164 s each on 16 vCPUs (Intel Xeon).", "RPBE single point on a slab in our DFT code, with a search for lower electronic states, 2 runs (80 to 84 atoms): 51 to 63 s each on 16 vCPUs (AMD EPYC).", "searches for saddles and their ends with a learned potential, and not DFT (84 atoms): 28 s on one shared H100.", "rev-vdW-DF2 force constants of an adsorbate by finite differences in our DFT code (84 atoms): 631 s on 16 vCPUs (Intel Xeon)."]}